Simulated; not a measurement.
{"material": "amorphous SiO₂/largely crystalline HfO₂ with an oxide layer of 75% Ti and 25% Eu", "family": "dipole layers between amorphous silica and largely crystalline hafnia", "design": {"dopant": "Eu", "codopant": "Ti", "share": 75}, "added_cations_1e14_per_cm2": {"Eu": 1.81, "Ti": 5.44}, "method": "Learned potentials made this structure. NEP89 quenched the two films, and PET-MAD relaxed them, and then, with every mass set to 25 u, melted the middle of the stack at 5000 K, held it at 3200 K for 4.5 ps, cooled it to 1400 K in 9 ps and then to 100 K, and relaxed it. r²SCAN in VASP at 420 eV (PAW, Γ point, dipole correction) then relaxed it for up to 12 steps, towards 0.12 eV/Å. Atoms tagged 0 stayed where the potentials put them, and those tagged 2 moved as one body. A threshold shift is the vacuum step of a blank, which is the same stack with a layer of HfO₂, less this stack's. The learned potential is poor for open 4f shells, so it melted Y in place of Eu, and only the DFT relaxation tells the two apart. There Eu is trivalent, with its 4f electrons held in the core, so their levels are left out of the gap. Our DFT code has no PAW file of Eu, Gd or Yb with 4f in the core, so VASP calculated these cells. The undoped ones are our DFT code's.", "check_against_measurements": "This method missed its check: for six elements, differences between mean shifts were 0.32 V off, where 0.25 was allowed and predicting no change gives 0.44. That supports a large change's direction, and not its size. The other quantities are unchecked. No measured shift was compared for Eu. Measured with Ti alone, in other stacks: about +0.25 V for 1 nm of its oxide (Maeng et al., Applied Physics Letters 96, 082905, 2010).", "limits": "There is no silicon channel, gate metal or fixed charge, and the layer was put at the interface by hand. The potentials have no explicit long-range electrostatics. PET-MAD's energies favour large dipoles more than r²SCAN's do, so it probably exaggerates differences between layers. The slab's free faces can set its gap. The melt's height is fixed by an assumed volume for each oxide, which the added thickness mostly repeats.", "note": "This is one small glass. Its step scatters from glass to glass by 0.6 to 1.2 V, depending on the layer, so only the mean of many is a prediction. A state's shares are of its weight inside VASP's PAW spheres, and another division would give other shares.", "zero_of_the_shifts": "The blank only adds HfO₂ to HfO₂, which should shift nothing, yet its vacuum step lies 0.26 ± 0.05 V from that of the stack with no layer, for an unknown cause. So the zero of these shifts is unsure by about that much, and those from the blank were mostly more negative than the measured ones. This layer's mean shift is negative from the blank and positive from the stack with no layer, so the calculation doesn't show which way it moves a threshold.", "threshold_shift_of_all_cells_V": {"mean": -0.197, "standard_error": 0.057, "cells": 125, "mean_from_the_stack_with_no_layer": 0.061}, "r2SCAN": {"vacuum_step_hafnia_less_silica_eV": -1.391, "slab_gap_eV": 3.555, "highest_filled_state_shares": {"O": 0.95, "Si": 0.0, "Hf": 0.04, "Ti": 0.01, "Eu": 0.0}, "lowest_empty_state_shares": {"O": 0.08, "Si": 0.0, "Hf": 0.03, "Ti": 0.89, "Eu": 0.01}, "threshold_shift_V": -0.439, "largest_force_left_eV_per_angstrom": 0.221, "dopants": {"Eu": {"effective_coordination_number": 5.08, "oxygen_bond_angstrom": 2.298, "share_of_its_oxygens_on_Si": 0.18, "share_of_its_oxygens_on_Hf": 0.64}, "Ti": {"effective_coordination_number": 4.64, "oxygen_bond_angstrom": 1.884, "share_of_its_oxygens_on_Si": 0.26, "share_of_its_oxygens_on_Hf": 0.52}}, "Si_O_Si_bridges": 44, "oxygens_on_one_Si": 8, "O_O_bonds": 0}, "structure_from_the_learned_potentials": {"cell_angstrom": [10.5, 10.5, 29.0], "elements": "O O Si O O Si O O O O Si Si O Si O O Si Si Si O Si O O O Si Si O O O O Si Si O O O O Si O O O O O Si O Si Si O Si O O O O Si O O O O O O O O Si O Si Si Si O O Si O O O O O Hf O O O O O O Hf Hf Hf Hf O Hf Hf O O O O O O O Hf O Hf O O O O O O Hf O Hf Hf O O Hf O Hf O O O O O Hf Hf Hf O O Hf O O O Hf O O O Hf Hf O O Hf O O O O Hf Hf O O O Ti O O O O O Eu Ti Eu O O O Ti Ti O O O Ti Ti O O O", "tags": "10011100110111100111001010010100011010000001010000110001011001111111010121122121211112211111222221211221122211222122111111112222111221221211222211111111111111111111111", "positions_angstrom": [[0.106, 6.435, 10.799], [4.109, 6.675, 7.397], [1.584, 4.051, 7.921], [8.854, 0.412, 12.13], [8.758, 8.295, 11.745], [1.313, 5.324, 10.859], [2.352, 7.379, 5.644], [8.678, 5.124, 7.538], [3.874, 2.202, 9.879], [8.954, 3.51, 9.663], [1.629, 8.667, 6.365], [10.321, 7.934, 11.387], [0.609, 9.75, 16.253], [1.733, 9.024, 9.512], [6.481, 9.838, 12.281], [1.655, 8.47, 7.991], [7.398, 9.168, 8.454], [2.819, 0.922, 13.898], [7.952, 9.695, 11.52], [6.566, 2.72, 10.082], [3.836, 0.393, 6.222], [2.869, 3.189, 7.453], [4.097, 7.838, 12.825], [0.127, 3.354, 7.756], [3.634, 7.259, 11.424], [7.943, 5.652, 6.174], [7.91, 9.407, 5.354], [2.843, 8.21, 10.354], [6.96, 10.434, 7.533], [1.482, 10.497, 14.087], [5.672, 6.67, 7.817], [6.789, 10.482, 5.913], [5.194, 10.15, 5.672], [2.162, 0.094, 9.536], [7.973, 1.407, 14.459], [5.534, 3.272, 6.579], [8.819, 1.727, 13.108], [0.074, 8.82, 5.877], [6.182, 8.06, 8.513], [6.534, 6.389, 6.486], [7.602, 4.289, 5.301], [2.514, 9.981, 5.97], [3.943, 3.288, 6.223], [4.575, 10.352, 10.531], [9.007, 8.393, 6.079], [5.104, 0.196, 12.046], [3.984, 0.674, 7.828], [2.973, 6.073, 6.391], [8.116, 2.613, 7.204], [3.692, 1.853, 5.468], [0.271, 8.942, 10.19], [1.659, 4.537, 9.491], [9.042, 3.619, 8.052], [3.614, 4.779, 5.569], [7.008, 1.477, 5.268], [5.064, 6.832, 10.739], [8.846, 6.849, 5.527], [2.633, 5.976, 11.529], [8.206, 2.956, 12.21], [8.65, 8.45, 7.678], [5.913, 5.393, 8.785], [3.66, 0.673, 9.411], [5.323, 1.808, 12.083], [7.791, 3.564, 10.772], [5.091, 2.746, 10.778], [5.759, 5.438, 10.41], [0.74, 8.222, 12.679], [7.242, 5.091, 11.007], [7.038, 2.917, 6.038], [7.707, 9.772, 9.917], [1.665, 5.462, 7.142], [4.098, 0.029, 13.355], [0.421, 5.959, 23.726], [6.994, 7.383, 15.01], [2.57, 4.176, 19.577], [8.061, 7.7, 21.717], [5.341, 0.705, 21.912], [8.401, 9.468, 16.559], [8.105, 2.448, 23.671], [2.539, 2.184, 12.914], [0.416, 2.459, 23.731], [5.25, 9.412, 18.343], [2.586, 7.669, 19.628], [10.341, 5.696, 18.156], [5.179, 5.964, 18.238], [0.414, 9.462, 23.732], [6.813, 4.2, 23.298], [7.822, 7.67, 19.57], [1.365, 6.476, 17.067], [4.25, 6.117, 16.118], [3.962, 7.77, 18.165], [9.147, 3.878, 18.183], [8.061, 4.197, 21.713], [8.105, 9.445, 23.677], [5.34, 4.205, 21.908], [1.563, 7.71, 23.303], [0.09, 0.707, 21.914], [2.692, 0.747, 19.559], [2.811, 7.716, 21.716], [3.905, 2.442, 20.035], [5.441, 9.669, 16.096], [8.061, 0.696, 21.719], [5.34, 7.708, 21.91], [6.647, 2.466, 19.661], [5.329, 2.495, 18.126], [0.088, 7.709, 21.916], [4.225, 2.455, 22.198], [6.812, 7.7, 23.301], [6.571, 4.403, 17.848], [6.637, 0.5, 18.023], [1.561, 0.71, 23.306], [8.11, 5.944, 23.672], [9.476, 2.454, 22.2], [9.846, 7.866, 14.91], [5.664, 2.453, 23.726], [2.856, 9.461, 23.676], [10.306, 2.322, 16.344], [1.097, 4.003, 18.138], [7.737, 4.241, 19.639], [10.222, 9.554, 18.07], [7.042, 0.335, 16.016], [1.368, 2.389, 19.954], [3.895, 9.507, 20.061], [7.87, 0.678, 19.661], [2.812, 4.208, 21.712], [2.862, 5.96, 23.667], [2.859, 2.463, 23.674], [9.478, 5.954, 22.199], [6.635, 9.362, 19.854], [1.407, 9.269, 19.214], [6.612, 5.976, 19.835], [9.474, 9.456, 22.203], [6.81, 0.7, 23.303], [9.409, 7.67, 18.114], [5.668, 5.953, 23.722], [4.228, 5.956, 22.194], [9.168, 5.869, 19.96], [0.09, 4.204, 21.914], [3.947, 5.914, 19.988], [9.166, 9.46, 20.011], [1.566, 4.207, 23.301], [4.224, 9.457, 22.201], [5.663, 9.453, 23.729], [2.811, 0.714, 21.719], [4.127, 0.737, 18.128], [1.09, 1.063, 16.057], [8.97, 5.726, 16.45], [4.779, 4.297, 11.047], [9.202, 2.432, 20.128], [0.786, 4.216, 11.918], [6.438, 2.308, 16.389], [4.861, 7.918, 14.808], [0.045, 2.442, 18.599], [8.269, 3.629, 16.215], [2.379, 7.673, 14.909], [1.367, 1.044, 17.919], [6.533, 7.625, 17.907], [1.243, 3.396, 13.406], [0.885, 8.666, 14.449], [4.008, 4.124, 18.1], [1.397, 6.04, 19.645], [1.756, 4.632, 14.666], [8.409, 7.548, 16.011], [2.436, 6.017, 15.732], [2.79, 1.568, 15.415], [9.312, 0.86, 18.244], [10.252, 2.319, 13.636]]}, "structure_after_r2SCAN": {"cell_angstrom": [10.5, 10.5, 29.0], "elements": "O O Si O O Si O O O O Si Si O Si O O Si Si Si O Si O O O Si Si O O O O Si Si O O O O Si O O O O O Si O Si Si O Si O O O O Si O O O O O O O O Si O Si Si Si O O Si O O O O O Hf O O O O O O Hf Hf Hf Hf O Hf Hf O O O O O O O Hf O Hf O O O O O O Hf O Hf Hf O O Hf O Hf O O O O O Hf Hf Hf O O Hf O O O Hf O O O Hf Hf O O Hf O O O O Hf Hf O O O Ti O O O O O Eu Ti Eu O O O Ti Ti O O O Ti Ti O O O", "tags": "10011100110111100111001010010100011010000001010000110001011001111111010121122121211112211111222221211221122211222122111111112222111221221211222211111111111111111111111", "positions_angstrom": [[0.012, 6.273, 10.676], [4.109, 6.675, 7.397], [1.584, 4.051, 7.921], [8.862, 0.181, 12.085], [8.655, 8.09, 11.648], [1.233, 5.194, 10.848], [2.352, 7.379, 5.644], [8.678, 5.124, 7.538], [3.792, 2.126, 9.914], [8.916, 3.473, 9.657], [1.629, 8.667, 6.365], [10.223, 7.76, 11.278], [0.393, 9.212, 16.016], [1.669, 8.972, 9.518], [6.441, 9.696, 12.256], [1.655, 8.47, 7.991], [7.398, 9.168, 8.454], [2.697, 0.629, 13.792], [7.898, 9.522, 11.486], [6.509, 2.638, 10.03], [3.836, 0.393, 6.222], [2.869, 3.189, 7.453], [3.941, 7.756, 12.793], [0.127, 3.354, 7.756], [3.523, 7.152, 11.396], [7.943, 5.652, 6.174], [7.91, 9.407, 5.354], [2.753, 8.114, 10.34], [6.96, 10.434, 7.533], [1.444, 10.092, 14.004], [5.672, 6.67, 7.817], [6.789, 10.482, 5.913], [5.194, 10.15, 5.672], [2.122, 0.032, 9.556], [7.825, 1.102, 14.355], [5.534, 3.272, 6.579], [8.706, 1.481, 13.04], [0.074, 8.82, 5.877], [6.182, 8.06, 8.513], [6.534, 6.389, 6.486], [7.602, 4.289, 5.301], [2.514, 9.981, 5.97], [3.943, 3.288, 6.223], [4.562, 10.261, 10.476], [9.007, 8.393, 6.079], [5.073, 0.078, 12.001], [3.984, 0.674, 7.828], [2.973, 6.073, 6.391], [8.116, 2.613, 7.204], [3.692, 1.853, 5.468], [0.187, 8.838, 10.148], [1.684, 4.461, 9.491], [9.042, 3.619, 8.052], [3.614, 4.779, 5.569], [7.008, 1.477, 5.268], [4.973, 6.731, 10.749], [8.846, 6.849, 5.527], [2.53, 5.866, 11.541], [8.126, 2.737, 12.158], [8.65, 8.45, 7.678], [5.913, 5.393, 8.785], [3.62, 0.609, 9.401], [5.31, 1.694, 12.056], [7.739, 3.45, 10.752], [5.049, 2.65, 10.765], [5.72, 5.361, 10.409], [0.651, 7.972, 12.571], [7.187, 4.972, 11.034], [7.038, 2.917, 6.038], [7.689, 9.749, 9.909], [1.665, 5.462, 7.142], [4.058, -0.108, 13.272], [0.053, 5.239, 23.436], [6.947, 6.604, 14.714], [2.246, 3.48, 19.336], [7.693, 6.98, 21.428], [4.973, -0.015, 21.623], [8.223, 8.805, 16.189], [7.738, 1.729, 23.382], [2.362, 1.869, 12.785], [0.048, 1.739, 23.442], [4.978, 8.719, 18.114], [2.233, 6.923, 19.265], [10.08, 5.037, 18.008], [4.907, 5.279, 18.037], [0.046, 8.742, 23.443], [6.446, 3.48, 23.009], [7.499, 6.986, 19.306], [1.266, 6.046, 17.232], [4.067, 5.399, 15.955], [3.714, 7.083, 17.9], [8.865, 3.231, 17.965], [7.694, 3.478, 21.424], [7.738, 8.725, 23.388], [4.973, 3.485, 21.619], [1.195, 6.99, 23.014], [-0.277, -0.013, 21.626], [2.406, 0.035, 19.295], [2.443, 6.996, 21.427], [3.581, 1.733, 19.762], [5.242, 9.021, 15.843], [7.693, -0.023, 21.43], [4.973, 6.988, 21.621], [6.339, 1.757, 19.324], [4.974, 1.829, 17.857], [-0.279, 6.99, 21.627], [3.858, 1.736, 21.908], [6.444, 6.98, 23.012], [6.288, 3.746, 17.577], [6.472, -0.302, 17.736], [1.193, -0.01, 23.017], [7.743, 5.224, 23.382], [9.109, 1.734, 21.911], [9.887, 7.157, 14.749], [5.297, 1.733, 23.436], [2.489, 8.741, 23.387], [10.038, 1.704, 16.204], [0.817, 3.382, 17.876], [7.412, 3.534, 19.365], [9.928, 8.862, 17.784], [6.812, -0.306, 15.773], [1.045, 1.715, 19.707], [3.558, 8.787, 19.778], [7.59, -0.011, 19.386], [2.444, 3.488, 21.423], [2.494, 5.24, 23.378], [2.491, 1.743, 23.385], [9.111, 5.234, 21.91], [6.313, 8.664, 19.635], [1.104, 8.6, 18.908], [6.301, 5.278, 19.594], [9.107, 8.737, 21.914], [6.442, -0.02, 23.014], [9.101, 7.0, 17.843], [5.3, 5.234, 23.433], [3.861, 5.237, 21.905], [8.834, 5.194, 19.691], [-0.277, 3.485, 21.625], [3.603, 5.233, 19.708], [8.843, 8.748, 19.715], [1.198, 3.487, 23.012], [3.856, 8.737, 21.912], [5.296, 8.733, 23.44], [2.444, -0.006, 21.43], [3.899, 0.032, 17.893], [0.908, 0.559, 15.844], [8.899, 5.073, 16.22], [4.745, 4.205, 11.038], [8.854, 1.729, 19.854], [0.68, 4.062, 11.873], [6.082, 1.581, 16.185], [4.797, 7.212, 14.682], [-0.254, 1.78, 18.327], [7.952, 3.012, 15.938], [2.287, 7.144, 14.877], [1.193, 0.458, 17.671], [6.24, 6.949, 17.662], [1.108, 3.105, 13.303], [0.829, 8.187, 14.371], [3.716, 3.451, 17.877], [1.048, 5.287, 19.567], [1.554, 4.239, 14.667], [8.354, 6.871, 15.732], [2.247, 5.538, 15.76], [2.593, 1.279, 15.299], [9.088, 0.155, 18.011], [10.137, 2.041, 13.59]]}, "run_times": ["melt and quench of 2 cells with the learned potential PET-MAD, 64 runs (167 atoms): 2,162 to 5,588 s each on 4 vCPUs (AMD EPYC, Intel Xeon).", "r²SCAN relaxation in VASP, 128 runs (167 atoms): 905 to 18,581 s each on 16 vCPUs (AMD EPYC, Intel Xeon).", "HSE06 single point in VASP, 4 runs (167 atoms): 1,545 to 2,309 s each on 16 vCPUs (AMD EPYC)."]}